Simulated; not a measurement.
{"formula": "Tl2Zn(H2P2O7)2·2H2O", "space_group": "P-1", "property": "refractive index and optical absorption", "method": {"name": "r²SCAN with spin–orbit coupling, by independent particles, with the shift that would give HSE06's gap without the coupling, and without excitons, local fields or phonons", "program": "dft", "known_error": "In our tests it missed 15 measured gaps of compounds of Tl, Pb or Bi by 0.4 eV on average, mostly too low, and eight refractive indices were 4% too high."}, "notes": ["Each transition is smeared by 0.1 eV, which limits how well an onset is placed.", "The remaining notes are on the crystal's structure and ground state.", "The gap in r²SCAN is typically 20 to 30% too narrow, by our tests.", "With spin–orbit coupling a gap in r²SCAN is usually too narrow, so it needn't be nearer the real one than the gap without."], "values": {"refractive_index_at_long_wavelengths": 1.65, "electronic_permittivity": 2.72, "refractive_index_at_589_nm": 1.67, "refractive_index_at_589_nm_by_polarisation": {"at 41° from a": 1.66, "at 27° from b": 1.66, "at 24° from c": 1.69}, "birefringence_at_long_wavelengths": 0.032, "birefringence_at_589_nm": 0.032, "abbe_number": 48, "onset_of_direct_absorption_at_1_per_μm_eV": 6.1, "onset_above_band_gap_eV": 0.06, "onset_of_direct_absorption_at_10_per_μm_eV": 6.16, "direct_absorption_at_589_nm_per_μm": 0, "efficiency_of_an_ideal_solar_cell_0.5_μm_thick_by_direct_absorption_percent": 0.0}, "structure": {"cell": {"a": 6.94, "b": 7.408, "c": 7.652, "alpha": 81.05, "beta": 72.29, "gamma": 85.02}, "sites": [["Tl", "2i", 0.3945, 0.7758, 0.1995], ["Zn", "1a", 0, 0, 0], ["H", "2i", 0.1223, 0.1839, 0.6484], ["H", "2i", 0.1108, 0.3203, 0.7909], ["H", "2i", 0.2369, 0.4587, 0.0387], ["H", "2i", 0.4375, 0.2331, 0.4189], ["P", "2i", 0.163, 0.2288, 0.2602], ["P", "2i", 0.2521, 0.6944, 0.7456], ["O", "2i", 0.0497, 0.2122, 0.7735], ["O", "2i", 0.0755, 0.7376, 0.6457], ["O", "2i", 0.1937, 0.1078, 0.1118], ["O", "2i", 0.247, 0.1558, 0.4175], ["O", "2i", 0.2506, 0.4206, 0.1697], ["O", "2i", 0.2276, 0.5007, 0.8441], ["O", "2i", 0.2466, 0.8384, 0.8656], ["O", "2i", 0.4398, 0.7072, 0.5704]], "relaxed_in": "r²SCAN", "starting_structure": "a calculated one from the Materials Project"}, "ground_state": {"method": "r²SCAN", "program": "dft", "energy_above_hull_meV_per_atom": 0, "magnetic_order": "none"}, "notes_on_the_results": {"notes": ["Every transition is moved up by 0.86 eV, which without the coupling would make the least direct gap 6.43 eV, as in HSE06. The coupling narrows r²SCAN's least direct gap by 0.33 eV, to 5.24 eV, which the shift makes 6.10 eV. It narrows r²SCAN's band gap by 0.33 eV, and the same change turns the 6.38 eV in HSE06 into 6.04 eV.", "All polarisations reach 1 per μm together, at 6.10 eV.", "Up to 13 eV, the mean ε₂, smoothed, has peaks of 1.8 at 6.5 eV, 2.4 at 8.4 eV and 2.4 at 11.3 eV.", "Without the coupling, by the same functional and shift, absorption would reach 1 per μm at 6.43 eV, which is 0.05 eV above its band gap of 6.38 eV; the spread between polarisations would be 0.11 eV; the index at 589 nm would be 1.66; the Abbe number would be 51.4; a film's efficiency would be 0.0%."]}, "run_times": {"this_property": ["r²SCAN single point, 2 runs (31 atoms): 7 s (36 k-points) and 15 s (120 k-points) on 16 vCPUs (AMD EPYC).", "HSE06 single point with band energies (31 atoms, 18 k-points, bands at 10 k-points): 37 s on 16 vCPUs (AMD EPYC).", "r²SCAN+SOC single point with band energies (31 atoms, 36 k-points, with a search for the band edges over many further k-points): 39 s on 16 vCPUs (AMD EPYC).", "r²SCAN+SOC single point with independent-particle optics (31 atoms, 48 k-points, 384-point k-mesh for the optics, 180 empty bands): 31 min on 32 vCPUs (AMD EPYC).", "r²SCAN single point with independent-particle optics, 2 runs (31 atoms, 48 k-points, 90 empty bands): 2.6 min (384-point k-mesh for the optics) and 3.6 min on 16 vCPUs (AMD EPYC).", "Together these used 19 vCPU-hours."]}}